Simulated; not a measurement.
{"formula": "In2AlSb3", "space_group": "I-4m2", "property": "surface energy and band edges", "of": {"face": "(1 0 1)", "terminations": ["Sb, with In at 0.38 Å and Sb at 1.53 Å beneath it as cut", "In, with Sb at 0.38 Å and Al at 1.48 Å beneath it as cut"]}, "method": {"name": "r²SCAN+rVV10 on a slab", "program": "dft"}, "notes": ["The cut breaks 4.5 In–Sb (2.80 to 2.81 Å) and 2.2 Al–Sb (2.69 Å) bonds per nm², for the two new faces together.", "The slab's two sides differ, so its energy and stress are their means, and any pair of numbers is in the order of the terminations.", "The slab is bare and stoichiometric. A learned potential (PET-OMat) chose its cut.", "The values leave out spin–orbit coupling.", "The remaining notes are on the crystal's structure and ground state.", "Without spin–orbit coupling, a narrow gap in r²SCAN+rVV10 of a compound of Sb, Te, Hg or Tl can be too wide as well as too narrow.", "With spin–orbit coupling a gap in r²SCAN+rVV10 is usually too narrow, so it needn't be nearer the real one than the gap without."], "caution": "Some of these results are doubtful; see the notes after them.", "values": {"mean_surface_energy_J_per_m2": null, "ionisation_energy_eV": null, "electron_affinity_eV": null}, "structure": {"cell": {"a": 4.519, "c": 19.214}, "sites": [["In", "4e", 0, 0, 0.3365], ["Al", "2a", 0, 0, 0], ["Sb", "2c", 0, 0.5, 0.25], ["Sb", "4f", 0, 0.5, 0.5762]], "relaxed_in": "r²SCAN+rVV10", "starting_structure": "a calculated one, made by putting other elements into a structure from the Materials Project or the Crystallography Open Database and relaxing it with the learned potential PET-OMat", "slab": {"atoms": 36, "thickness_A": 26.4, "surface_cell": {"a": 4.52, "b": 10.12, "gamma": 102.9}}}, "ground_state": {"method": "r²SCAN+rVV10", "program": "dft", "energy_above_hull_meV_per_atom": 8, "magnetic_order": "none"}, "notes_on_the_results": {"notes": ["As cut, the slab has an electric field inside, from a polar cut or from charge that passes between its sides, and it wasn't relaxed. Another termination of this face needn't have one. Such a field tilts a slab's levels, and makes its energy depend on its thickness. So its figures are unreliable, and none is given as a value."], "on_the_method": {"known_error": "None applies, since it gives no value."}}, "run_times": {"this_property": ["The learned potential PET-OMat, first guess at the structure, which DFT may not use (6 atoms): 8 s on 4 vCPUs (Intel Xeon).", "The learned potential PET-OMat, screening and relaxations of candidate slabs, 4 runs (at most 128 atoms): from 35 s (1 face) to 4.5 min (13 faces) on 16 vCPUs, summing to 7.2 min.", "r²SCAN+rVV10 relaxation in a fixed cell, 6 runs (cell with vacuum): from 22 s (24 atoms, 16 k-points, 5 steps) to 91 s (48 atoms, 10 k-points, 5 steps) on 16 vCPUs (AMD EPYC), summing to 5.0 min.", "r²SCAN+rVV10 single point, 14 runs: from 19 s (30 atoms, 6 k-points, cell with vacuum) to 3.4 min (36 atoms, 72 k-points, cell with vacuum) on 16 vCPUs (AMD EPYC), summing to 15 min.", "r²SCAN+rVV10 single point, 7 runs: from 15 s (6 atoms, 225 k-points) to 2.0 min (6 atoms, 1,080 k-points) on 4 vCPUs (AMD EPYC), summing to 4.6 min.", "r²SCAN+rVV10 single point with band energies, 3 runs (cell with vacuum): from 69 s (36 atoms, 25 k-points, bands at 20 k-points) to 2.2 min (48 atoms, 14 k-points, bands at 13 k-points) on 16 vCPUs (AMD EPYC), summing to 4.9 min.", "r²SCAN+rVV10 single point with band energies, 2 runs (6 atoms, bands at 1 k-point): 9 s (72 k-points) and 9 s (147 k-points) on 4 vCPUs (AMD EPYC).", "HSE06 single point (6 atoms, 72 k-points): 11 s on 16 vCPUs (AMD EPYC).", "HSE06 single point, 3 runs (cell with vacuum): from 9.5 min (24 atoms, 9 k-points) to 27 min (30 atoms, 6 k-points) on 16 vCPUs (AMD EPYC), summing to 50 min.", "Together these used 22 vCPU-hours.", "These runs were for 5 cuts of its faces together."]}}